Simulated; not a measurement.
{"formula": "Pd5AlSi", "space_group": "P4/mmm", "property": "surface energy and work function", "of": {"face": "(1 0 0)", "termination": "half a plane of Pd2Al, with Pd3Si at 1.96 Å beneath it as cut"}, "method": {"name": "r²SCAN on a slab", "program": "dft", "known_error": "In our r²SCAN tests, work functions were 0.2 eV too low on average and up to 0.7 (37 faces of 16 crystals), and five elements' mean surface energies within 21% of measurement; compounds' are untested."}, "notes": ["The surface stress is rough: in our test on one face of a metal, it went from 0.8 to 1.9 N/m with the mesh and the thickness.", "The cut leaves half of one plane on each side, and a face that ends in a whole plane can have very different values.", "The cut breaks 26.5 Pd–Pd (2.75 to 2.87 Å), 15.1 Pd–Al (2.75 to 2.78 Å) and 7.6 Pd–Si (2.43 Å) bonds per nm², for the two new faces together.", "The slab is bare and stoichiometric. A learned potential (PET-OMat) chose its cut and starting positions, from which r²SCAN relaxed it. A reconstruction may have been missed, and no other thickness was tried."], "values": {"surface_energy_J_per_m2": 1.66, "work_function_eV": 4.53, "tensile_surface_stress_averaged_over_directions_N_per_m": 1.1, "outer_atoms_move_out_from_slab_middle_A": {"Pd": -0.1, "Al": -0.44}}, "structure": {"cell": {"a": 3.926, "c": 6.729}, "sites": [["Pd", "1a", 0, 0, 0], ["Pd", "4i", 0, 0.5, 0.2866], ["Al", "1c", 0.5, 0.5, 0], ["Si", "1b", 0, 0, 0.5]], "relaxed_in": "r²SCAN", "starting_structure": "a calculated one from the Alexandria database", "slab": {"atoms": 56, "thickness_A": 15.7, "surface_cell": {"a": 3.93, "b": 13.46, "gamma": 90.0}}}, "ground_state": {"method": "r²SCAN", "program": "dft", "energy_above_hull_meV_per_atom": 22, "magnetic_order": "none"}, "notes_on_the_results": {"notes": ["Another cut of this face gives 1.63 J/m², as the mean of its two sides."]}, "run_times": {"this_property": ["The learned potential PET-OMat, first guess at the structure, which DFT may not use (7 atoms): 9 s on 4 vCPUs (AMD EPYC).", "The learned potential PET-OMat, screening and relaxations of candidate slabs, 3 runs (at most 112 atoms): from 57 s (1 face) to 4.3 min (13 faces) on 16 vCPUs (AMD EPYC), summing to 6.2 min.", "r²SCAN relaxation in a fixed cell, 5 runs (cell with vacuum): from 22 s (28 atoms, 49 k-points, 4 steps) to 50 s (28 atoms, 60 k-points, 5 steps) on 16 vCPUs, summing to 3.2 min.", "r²SCAN single point, 8 runs: from 17 s (28 atoms, 100 k-points, cell with vacuum) to 97 s (28 atoms, 98 k-points, cell with vacuum) on 16 vCPUs, summing to 6.8 min.", "r²SCAN single point, 2 runs (7 atoms): 45 s (2,142 k-points) and 72 s (1,960 k-points) on 4 vCPUs (Intel Xeon).", "Together these used 4.5 vCPU-hours.", "These runs were for 5 cuts of its faces together."]}}